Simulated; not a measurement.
{"series": "recombinative desorption, as the site changes (reaction: Cl* + H* → HCl(g); crystal: Si; face: (001)-2×1; cover of the other sites: none; site's atoms: Si and Sn)", "what_changes": "the site", "about": "These values are gathered from the members' own records, and the series may have further members that aren't given here. A pair of members is compared in the methods that have both. The methods disagree on it if two put it in opposite orders, each by more than any stated margin, and it's otherwise too close to tell if one is within that margin. Signs are counted likewise. A percentage is null where the mean size is within the margin. Agreement between methods doesn't show that they're right.", "quantities": [{"quantity": "the barrier from the lowest earlier minimum on the surface to the saddle, in eV", "methods_and_checks": ["Plane-wave PAW DFT on slabs in the DFT code, with no zero-point terms. A learned potential proposed the structures, r²SCAN+rVV10 converged them, and any other method is a single point on those. This sort of step missed our check against measurements. Against 6 measured barriers to the desorption of H₂ from Si, Ge and diamond, and of HCl and HBr from Ge, with zero-point terms added and the lowest of our mechanisms for each, r²SCAN+rVV10 was off by 0.33 eV on average (15% of their mean size), and too high in 4. On the same structures the error was 0.34 eV (15%) in HSE06-D3(BJ), 0.43 eV (19%) in rev-vdW-DF2, 0.49 eV (21%) in RPBE. Of 8 differences over 0.3 eV between those cases, r²SCAN+rVV10 had the right sign in 8, and was off by 0.63 eV (39%) on average. Most of the references rest on desorption peaks with an assumed prefactor, and are uncertain by about 15%. The largest misses, on diamond, are each for one mechanism. RPBE has no dispersion term, so can put a state that dispersion binds, as it does a large adsorbed molecule, far too high. The methods' agreement is therefore also counted without it."], "members": [{"member": "at neighbouring atoms of two dimers in one row (Si–Cl and Sn–H)", "note": "Its own record lists a doubt. Its saddle is very loose, or another motion's.", "r²SCAN+rVV10": 1.87, "HSE06-D3(BJ)": 1.75, "rev-vdW-DF2": 1.38, "RPBE": 1.42}, {"member": "at the two atoms of one dimer (Si–Cl and Sn–H)", "r²SCAN+rVV10": 1.83, "HSE06-D3(BJ)": 1.87, "rev-vdW-DF2": 1.61, "RPBE": 1.65}], "agreement": {"margin": 0.03, "all methods but RPBE": {"on_each_member's_sign": {"agree": 2, "disagree": 0}, "on_each_pair's_order": {"agree": 0, "disagree": 1}}, "all methods": {"on_each_member's_sign": {"agree": 2, "disagree": 0}, "on_each_pair's_order": {"agree": 0, "disagree": 1}}, "HSE06-D3(BJ) against r²SCAN+rVV10": {"on_each_member's_sign": {"agree": 2, "disagree": 0}, "on_each_pair's_order": {"agree": 0, "disagree": 1}, "mean_difference": -0.04, "mean_absolute_difference_as_percent_of_the_mean_size": 4.3, "mean_absolute_difference_in_changes_between_members_as_percent_of_their_mean_size": 400.0}, "rev-vdW-DF2 against r²SCAN+rVV10": {"on_each_member's_sign": {"agree": 2, "disagree": 0}, "on_each_pair's_order": {"agree": 0, "disagree": 1}, "mean_difference": -0.355, "mean_absolute_difference_as_percent_of_the_mean_size": 19.2, "mean_absolute_difference_in_changes_between_members_as_percent_of_their_mean_size": 675.0}, "RPBE against r²SCAN+rVV10": {"on_each_member's_sign": {"agree": 2, "disagree": 0}, "on_each_pair's_order": {"agree": 0, "disagree": 1}, "mean_difference": -0.315, "mean_absolute_difference_as_percent_of_the_mean_size": 17.0, "mean_absolute_difference_in_changes_between_members_as_percent_of_their_mean_size": 675.0}}}, {"quantity": "the largest rise on the whole way from the reactants to the products, any desorption included, in eV", "methods_and_checks": ["Plane-wave PAW DFT on slabs in the DFT code, with no zero-point terms. A learned potential proposed the structures, r²SCAN+rVV10 converged them, and any other method is a single point on those. This sort of step missed our check against measurements. Against 6 measured barriers to the desorption of H₂ from Si, Ge and diamond, and of HCl and HBr from Ge, with zero-point terms added and the lowest of our mechanisms for each, r²SCAN+rVV10 was off by 0.33 eV on average (15% of their mean size), and too high in 4. On the same structures the error was 0.34 eV (15%) in HSE06-D3(BJ), 0.43 eV (19%) in rev-vdW-DF2, 0.49 eV (21%) in RPBE. Of 8 differences over 0.3 eV between those cases, r²SCAN+rVV10 had the right sign in 8, and was off by 0.63 eV (39%) on average. Most of the references rest on desorption peaks with an assumed prefactor, and are uncertain by about 15%. The largest misses, on diamond, are each for one mechanism. RPBE has no dispersion term, so can put a state that dispersion binds, as it does a large adsorbed molecule, far too high. The methods' agreement is therefore also counted without it."], "members": [{"member": "at neighbouring atoms of two dimers in one row (Si–Cl and Sn–H)", "note": "Its own record lists a doubt.", "r²SCAN+rVV10": 1.93, "HSE06-D3(BJ)": 1.83, "rev-vdW-DF2": 1.44, "RPBE": 1.44}, {"member": "at the two atoms of one dimer (Si–Cl and Sn–H)", "r²SCAN+rVV10": 2.1, "HSE06-D3(BJ)": 2.04, "rev-vdW-DF2": 1.79, "RPBE": 1.65}], "agreement": {"margin": 0.03, "all methods but RPBE": {"on_each_member's_sign": {"agree": 2, "disagree": 0}, "on_each_pair's_order": {"agree": 1, "disagree": 0}}, "all methods": {"on_each_member's_sign": {"agree": 2, "disagree": 0}, "on_each_pair's_order": {"agree": 1, "disagree": 0}}, "HSE06-D3(BJ) against r²SCAN+rVV10": {"on_each_member's_sign": {"agree": 2, "disagree": 0}, "on_each_pair's_order": {"agree": 1, "disagree": 0}, "mean_difference": -0.08, "mean_absolute_difference_as_percent_of_the_mean_size": 4.0, "mean_absolute_difference_in_changes_between_members_as_percent_of_their_mean_size": 23.5}, "rev-vdW-DF2 against r²SCAN+rVV10": {"on_each_member's_sign": {"agree": 2, "disagree": 0}, "on_each_pair's_order": {"agree": 1, "disagree": 0}, "mean_difference": -0.4, "mean_absolute_difference_as_percent_of_the_mean_size": 19.9, "mean_absolute_difference_in_changes_between_members_as_percent_of_their_mean_size": 105.9}, "RPBE against r²SCAN+rVV10": {"on_each_member's_sign": {"agree": 2, "disagree": 0}, "on_each_pair's_order": {"agree": 1, "disagree": 0}, "mean_difference": -0.47, "mean_absolute_difference_as_percent_of_the_mean_size": 23.3, "mean_absolute_difference_in_changes_between_members_as_percent_of_their_mean_size": 23.5}}}, {"quantity": "the reaction energy, in eV", "methods_and_checks": ["Plane-wave PAW DFT on slabs in the DFT code, with no zero-point terms. A learned potential proposed the structures, r²SCAN+rVV10 converged them, and any other method is a single point on those. This sort of step missed our check against measurements. Against 6 measured barriers to the desorption of H₂ from Si, Ge and diamond, and of HCl and HBr from Ge, with zero-point terms added and the lowest of our mechanisms for each, r²SCAN+rVV10 was off by 0.33 eV on average (15% of their mean size), and too high in 4. On the same structures the error was 0.34 eV (15%) in HSE06-D3(BJ), 0.43 eV (19%) in rev-vdW-DF2, 0.49 eV (21%) in RPBE. Of 8 differences over 0.3 eV between those cases, r²SCAN+rVV10 had the right sign in 8, and was off by 0.63 eV (39%) on average. Most of the references rest on desorption peaks with an assumed prefactor, and are uncertain by about 15%. The largest misses, on diamond, are each for one mechanism. RPBE has no dispersion term, so can put a state that dispersion binds, as it does a large adsorbed molecule, far too high. The methods' agreement is therefore also counted without it."], "members": [{"member": "at neighbouring atoms of two dimers in one row (Si–Cl and Sn–H)", "note": "Its own record lists a doubt.", "r²SCAN+rVV10": 1.93, "HSE06-D3(BJ)": 1.83, "rev-vdW-DF2": 1.44, "RPBE": 1.11}, {"member": "at the two atoms of one dimer (Si–Cl and Sn–H)", "r²SCAN+rVV10": 2.1, "HSE06-D3(BJ)": 2.04, "rev-vdW-DF2": 1.79, "RPBE": 1.44}], "agreement": {"margin": 0.03, "all methods but RPBE": {"on_each_member's_sign": {"agree": 2, "disagree": 0}, "on_each_pair's_order": {"agree": 1, "disagree": 0}}, "all methods": {"on_each_member's_sign": {"agree": 2, "disagree": 0}, "on_each_pair's_order": {"agree": 1, "disagree": 0}}, "HSE06-D3(BJ) against r²SCAN+rVV10": {"on_each_member's_sign": {"agree": 2, "disagree": 0}, "on_each_pair's_order": {"agree": 1, "disagree": 0}, "mean_difference": -0.08, "mean_absolute_difference_as_percent_of_the_mean_size": 4.0, "mean_absolute_difference_in_changes_between_members_as_percent_of_their_mean_size": 23.5}, "rev-vdW-DF2 against r²SCAN+rVV10": {"on_each_member's_sign": {"agree": 2, "disagree": 0}, "on_each_pair's_order": {"agree": 1, "disagree": 0}, "mean_difference": -0.4, "mean_absolute_difference_as_percent_of_the_mean_size": 19.9, "mean_absolute_difference_in_changes_between_members_as_percent_of_their_mean_size": 105.9}, "RPBE against r²SCAN+rVV10": {"on_each_member's_sign": {"agree": 2, "disagree": 0}, "on_each_pair's_order": {"agree": 1, "disagree": 0}, "mean_difference": -0.74, "mean_absolute_difference_as_percent_of_the_mean_size": 36.7, "mean_absolute_difference_in_changes_between_members_as_percent_of_their_mean_size": 94.1}}}]}